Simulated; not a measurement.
{"material": "amorphous La₄₀Zr₃₂Hf₂₈ oxynitride with 22% N", "family": "amorphous high-κ oxides", "design": {"base": "Zr", "second": "Hf", "second_percent": 28, "third": "La", "third_percent": 40, "fourth": null, "fourth_percent": 0, "nitrogen": 22}, "nominal_atomic_percent": {"Hf": 10.68, "La": 15.26, "N": 13.61, "O": 48.25, "Zr": 12.21}, "method": "One cell of this glass, which learned potentials quenched from the melt and DFT then relaxed. One cell's values scatter about the glass's. Springs kept the hot anions from pairing. So fast a quench leaves more disorder than a real glass has, and the composition may really crystallise or unmix. VASP then calculated the cells in r²SCAN+rVV10 at one k-point, without spin. A cell counts as relaxed if no force is over 0.15 eV/Å. A learned potential proposes how the ions follow a strain or a field, and directions in which it slides are pinned. That can leave one cell's modulus a fifth too high. The moduli are Voigt's averages, an upper bound. Neighbours are counted within 1.32 times the cation's usual distance to its three nearest anions, and their means are over the cations. The mean bond length averages each kind of bond's median. The formation energy is from the elements' crystals and molecules, whose runs had their own cutoff and k-meshes, with no correction. The electrons' responses are plain r²SCAN's. The spectrum is of independent electrons on a finer mesh, with the empty bands raised by HSE06's shift. Tauc's line is fitted where α is 30,000 to 200,000 per cm, and no gap is given where it ends well below the cells' lowest transitions. The index is at 633 nm, from ε∞ in a finite field, with that spectrum's dispersion.", "check_against_measurements": {"summary": "Against measurements on dense films and bulk glasses of oxides and oxynitrides, this method's mean error, and its root-mean-square error in a change, were: density 1% low and 5% (45 cases); Young's modulus 18% low and 21% (29 cases); index 1% high and 3% (34 cases); dielectric constant κ 3% low and 37% (76 cases); Tauc gap 13% low and 23% (31 cases, and 1 with no value). Over amorphous materials of all sorts, they were 1% high and 2% for 50 bond lengths, and 1% high and 13% for 53 coordination numbers. No formation energy or thermal conductivity was compared.", "properties": {"density": {"bar": "met", "least_change_taken_as_resolved": "12%"}, "Young's modulus": {"bar": "missed, with an error in a change of 21% (23% among films), against a bar of 11% and 64% for predicting no change", "least_change_taken_as_resolved": "26%"}, "refractive index": {"bar": "missed, with an error in a change of 4.1% among films, against a bar of 3.5% and 19% for predicting no change", "least_change_taken_as_resolved": "7%"}, "dielectric constant κ": {"bar": "missed, with an error in a change of 37% (45% among films), against a bar of 15% and 90% for predicting no change", "least_change_taken_as_resolved": "57%"}, "Tauc gap": {"bar": "missed, with an error in a change of 23%, against a bar of 9% and 39% for predicting no change", "least_change_taken_as_resolved": "26%"}, "mean bond length": {"bar": "missed, with an error in a change of 2.7% among films, against a bar of 2% and 22% for predicting no change", "least_change_taken_as_resolved": "4%"}, "mean coordination number": {"bar": "missed, with an error in a change of 13% (15% among films), against a bar of 10% and 69% for predicting no change", "least_change_taken_as_resolved": "17%"}}}, "known_limit": "In the comparison with measurements, five of nine films with much La or Zr had a calculated κ of 1.6 to 1.8 times the measured one, though two of LaLuO₃ had a third too little. So a rise in κ that comes from adding either may not be real.", "atoms_in_the_cell": {"Hf": 11, "La": 16, "N": 14, "O": 49, "Zr": 12}, "density_g_per_cm3": 6.663, "youngs_modulus_gpa": 93.162, "mean_coordination": 5.923, "mean_bond_length_angstrom": 2.283, "formation_energy_ev_per_atom": -3.228, "static_dielectric_constant": 20.313, "refractive_index": 2.209, "tauc_gap_ev": 3.826, "bulk_modulus_gpa": 100.132, "shear_modulus_gpa": 34.634, "electronic_dielectric_constant": 4.661, "hse06_gap_between_levels_at_gamma_ev": 3.927, "failures": [], "structure_from_the_learned_potential": {"cubic_cell_side_angstrom": 11.601, "positions_angstrom": {"Hf": [[8.233, 4.277, 6.075], [10.967, 4.517, 11.358], [10.692, 1.958, 9.185], [4.134, 11.548, 8.002], [3.612, 8.533, 5.048], [2.067, 2.668, 10.626], [7.068, 7.316, 3.809], [3.185, 5.559, 3.279], [10.805, 1.835, 5.629], [9.387, 8.111, 6.893], [6.666, 9.526, 6.072]], "La": [[10.52, 7.893, 0.606], [0.423, 7.936, 4.325], [5.406, 3.456, 8.918], [2.823, 8.617, 1.224], [8.17, 6.053, 9.38], [11.532, 0.132, 1.321], [8.032, 0.957, 11.482], [7.874, 1.771, 3.458], [4.763, 3.156, 5.224], [7.811, 0.816, 7.155], [0.579, 7.421, 8.975], [6.568, 8.448, 0.254], [4.677, 0.103, 0.046], [5.207, 3.66, 0.874], [4.607, 8.023, 8.907], [9.283, 10.226, 3.848]], "N": [[9.838, 3.463, 4.625], [9.178, 0.547, 9.219], [2.549, 0.194, 6.756], [3.54, 3.487, 7.208], [1.31, 4.335, 0.013], [2.655, 7.534, 3.556], [2.991, 1.304, 9.299], [7.504, 9.064, 2.624], [5.615, 8.336, 4.687], [6.909, 11.063, 4.892], [0.318, 10.076, 8.8], [0.448, 1.163, 10.692], [10.157, 5.161, 1.549], [10.923, 9.039, 6.152]], "O": [[6.093, 0.602, 2.179], [4.131, 3.64, 2.965], [7.11, 2.678, 5.548], [11.538, 0.954, 7.43], [4.806, 9.751, 1.422], [0.861, 3.199, 8.9], [3.691, 5.765, 1.364], [7.389, 5.582, 4.894], [8.267, 8.294, 5.226], [10.028, 10.03, 11.293], [9.552, 5.97, 6.915], [2.947, 1.893, 4.455], [4.153, 7.631, 11.193], [0.18, 2.425, 2.39], [6.777, 7.802, 9.542], [9.249, 0.658, 5.302], [6.966, 4.821, 11.046], [3.64, 10.338, 9.592], [1.752, 10.458, 0.189], [9.758, 8.145, 8.888], [5.625, 1.25, 7.764], [6.728, 10.752, 11.135], [3.903, 5.357, 5.164], [0.302, 0.204, 4.914], [1.579, 4.44, 3.165], [1.21, 7.364, 11.436], [7.52, 3.307, 1.74], [11.12, 9.166, 2.544], [8.496, 7.006, 0.107], [3.259, 7.68, 6.801], [3.979, 10.396, 4.089], [2.611, 6.385, 9.179], [6.659, 6.225, 2.133], [9.781, 3.095, 10.592], [9.292, 0.385, 2.154], [5.972, 1.956, 10.986], [5.084, 9.892, 7.225], [3.764, 4.084, 10.525], [3.157, 2.095, 0.767], [10.664, 6.008, 10.154], [8.281, 9.842, 7.434], [4.962, 5.74, 8.124], [7.411, 4.232, 7.893], [9.954, 3.05, 7.247], [1.935, 0.396, 2.579], [0.808, 3.159, 5.939], [1.037, 5.928, 7.125], [1.819, 9.638, 5.324], [11.324, 5.744, 4.578]], "Zr": [[2.011, 2.209, 7.458], [2.732, 5.814, 11.141], [2.271, 2.481, 2.578], [3.247, 5.592, 7.184], [2.403, 11.562, 4.497], [1.665, 11.183, 9.96], [8.021, 5.2, 1.125], [11.07, 4.223, 3.145], [11.253, 4.798, 6.359], [0.583, 10.634, 6.748], [9.86, 10.199, 9.348], [5.903, 10.378, 3.124]]}}, "structure_relaxed_by_dft": {"cubic_cell_side_angstrom": 11.598, "positions_angstrom": {"Hf": [[8.244, 4.275, 6.079], [10.975, 4.519, 11.355], [10.673, 1.982, 9.17], [4.135, 11.558, 8.001], [3.607, 8.526, 5.044], [2.079, 2.683, 10.628], [7.066, 7.303, 3.81], [3.204, 5.554, 3.289], [10.816, 1.824, 5.623], [9.373, 8.111, 6.901], [6.664, 9.514, 6.062]], "La": [[10.511, 7.921, 0.579], [0.418, 7.918, 4.329], [5.413, 3.438, 8.932], [2.824, 8.612, 1.234], [8.164, 6.039, 9.38], [11.547, 0.152, 1.328], [8.009, 0.919, 11.494], [7.872, 1.778, 3.446], [4.782, 3.175, 5.254], [7.805, 0.832, 7.133], [0.573, 7.407, 8.95], [6.553, 8.445, 0.237], [4.64, 0.108, 0.047], [5.216, 3.672, 0.876], [4.596, 8.037, 8.892], [9.283, 10.22, 3.842]], "N": [[9.839, 3.48, 4.651], [9.162, 0.563, 9.212], [2.551, 0.196, 6.758], [3.532, 3.494, 7.217], [1.321, 4.35, 0.026], [2.638, 7.539, 3.544], [3.016, 1.311, 9.31], [7.503, 9.037, 2.603], [5.614, 8.324, 4.678], [6.912, 11.057, 4.887], [0.319, 10.064, 8.805], [0.458, 1.174, 10.689], [10.154, 5.189, 1.546], [10.923, 9.023, 6.168]], "O": [[6.125, 0.579, 2.165], [4.146, 3.646, 2.981], [7.112, 2.679, 5.533], [11.541, 0.953, 7.423], [4.802, 9.749, 1.422], [0.86, 3.201, 8.899], [3.681, 5.795, 1.369], [7.384, 5.57, 4.903], [8.262, 8.272, 5.222], [9.997, 10.056, 11.283], [9.538, 5.966, 6.925], [2.978, 1.884, 4.475], [4.152, 7.644, 11.176], [0.187, 2.426, 2.415], [6.781, 7.804, 9.507], [9.253, 0.66, 5.273], [6.95, 4.813, 11.046], [3.628, 10.342, 9.588], [1.76, 10.465, 0.209], [9.756, 8.143, 8.899], [5.615, 1.269, 7.702], [6.695, 10.734, 11.109], [3.913, 5.384, 5.179], [0.302, 0.188, 4.906], [1.588, 4.449, 3.175], [1.207, 7.365, 11.431], [7.509, 3.3, 1.727], [11.108, 9.136, 2.542], [8.48, 6.994, 0.103], [3.258, 7.688, 6.81], [3.981, 10.378, 4.077], [2.616, 6.387, 9.17], [6.629, 6.188, 2.146], [9.775, 3.106, 10.587], [9.295, 0.37, 2.157], [5.954, 1.945, 10.979], [5.099, 9.903, 7.23], [3.762, 4.093, 10.527], [3.15, 2.1, 0.779], [10.651, 5.993, 10.135], [8.28, 9.843, 7.412], [4.967, 5.744, 8.128], [7.416, 4.194, 7.9], [9.957, 3.029, 7.258], [1.953, 0.398, 2.591], [0.813, 3.154, 5.924], [1.033, 5.93, 7.114], [1.828, 9.629, 5.345], [11.334, 5.742, 4.587]], "Zr": [[2.006, 2.215, 7.457], [2.745, 5.831, 11.134], [2.292, 2.48, 2.609], [3.244, 5.598, 7.193], [2.407, 11.548, 4.507], [1.651, 11.181, 9.97], [8.016, 5.203, 1.126], [11.073, 4.231, 3.143], [11.246, 4.786, 6.363], [0.587, 10.623, 6.745], [9.842, 10.204, 9.334], [5.907, 10.364, 3.112]]}}, "run_times": ["melt and quench on the learned potential PET-MAD-S 1.6 (with VASP's single points, to correct its pressure), 6 runs (97 to 102 atoms): 5,300 to 6,584 s each on 4 vCPUs (AMD EPYC, Intel Xeon).", "r²SCAN+rVV10 relaxation in VASP, 6 runs (97 to 102 atoms): 412 to 805 s each on 16 vCPUs (AMD EPYC, Intel Xeon).", "r²SCAN response to a field in VASP, 4 runs (97 to 102 atoms): 2,368 to 4,978 s each on 16 vCPUs (AMD EPYC, Intel Xeon).", "r²SCAN+rVV10 force constants in VASP, 4 runs (97 to 102 atoms): 975 to 1,691 s each on 16 vCPUs (AMD EPYC).", "r²SCAN+rVV10 elastic constants in VASP, 6 runs (97 to 102 atoms): 1,676 to 3,896 s each on 16 vCPUs (AMD EPYC, Intel Xeon).", "HSE06 levels in VASP, 4 runs (97 to 102 atoms): 441 to 666 s each on 16 vCPUs (AMD EPYC).", "r²SCAN optical spectrum in VASP, 4 runs (97 to 102 atoms): 1,151 to 1,891 s each on 16 vCPUs (AMD EPYC)."]}